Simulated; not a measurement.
{"formula": "LiHoGe", "space_group": "P-62m", "property": "optical response and colour of a metal", "method": {"name": "r²SCAN", "program": "our DFT code", "known_error": "In our tests on 21 metals, its reflectance near 633 nm missed the measured one by 4 percentage points in the median, but by 19 to 28 in copper, TiN and AuAl₂, and in an earlier test by 38 in VN."}, "notes": ["The spectrum is that of independent particles, without local fields or spin–orbit coupling. The free electrons' damping isn't calculated, but taken as 0.1 eV. The transitions between bands are smeared by 0.1 eV, and their lifetimes, which would smooth peaks and dips, are left out.", "A reflectance is a flat surface's at normal incidence, and the colour is that of its mirror reflection in daylight. They and ε are means over polarisations. The film is free-standing and has that mean ε, and the sunlight is AM1.5G. The sphere is far smaller than the wavelength, and a value for a range is a mean over photon energy.", "The 4f electrons of Ho are held in the core, so every transition from or to them is missing.", "The remaining notes are on the crystal's structure and ground state.", "Ho is calculated as trivalent, with its 4f electrons held in the core, so their moment and levels are left out. Its PAW file is pslibrary's, regenerated with an added f projector that was set by agreement with VASP."], "caution": "Some of these results are doubtful; see the notes after them.", "values": {"unscreened_plasma_energy_of_free_electrons_eV": null, "polarisation_of_plasmon_and_onset": "none, as they are those of the mean ε", "lowest_plasmon_eV": null, "interband_onset_eV": null, "reflectance_percent": {"450 nm": 54, "550 nm": 48, "633 nm": 50, "650 nm": 50}, "permittivity_at_633_nm": {"ε1": 12, "ε2": 22}, "interband_ε2": {"0.5 eV": 13, "0.75 eV": 8.2, "1 eV": 10, "1.25 eV": 13, "1.5 eV": 16, "2 eV": 22, "3 eV": 16, "5 eV": 6.5}, "colour_CIELAB": {"L*": 76, "a*": 2, "b*": -4, "C*": 4}, "sunlight_absorbed_by_an_opaque_piece_percent": 52, "daylight_through_a_10_nm_film_percent": 21, "width_of_hyperbolic_range_eV": 0.0, "absorption_of_a_small_sphere_in_water_um2_per_um3": {"400 to 700 nm": 12, "700 to 1350 nm": 3.1}, "mean_interband_ε2_from_800_to_2500_nm": 11}, "structure": {"cell": {"a": 7.019, "c": 4.212}, "sites": [["Li", "3f", 0.233, 0, 0], ["Ho", "3g", 0.5768, 0, 0.5], ["Ge", "1b", 0, 0, 0.5], ["Ge", "2c", "1/3", "2/3", 0]], "relaxed_in": "r²SCAN", "starting_structure": "a calculated one from the Materials Project"}, "ground_state": {"method": "r²SCAN", "program": "our DFT code", "energy_above_hull_meV_per_atom": 0, "magnetic_order_without_4f_moments": "none"}, "notes_on_the_results": {"notes": ["In this method it is a semimetal, whose few free carriers depend on how the Fermi level is smeared. Their plasma energy comes out about 0.9 eV (0.6 across c and 1.3 along c), which is too rough to count as a value, and the plasmon gets none either.", "Up to 8 eV, the mean ε₂ of the transitions between bands has local peaks of 22 at 2.0 eV, 22 at 2.5 eV and 7.0 at 5.8 eV. It is already over 1 at 0.3 eV, the lowest energy that is looked at, so no onset is given.", "At 633 nm, depending on the polarisation, it reflects 53% across c and 45% along c, a contrast of 8 points.", "The absorption of a small sphere of it in water has no strong, clear peak between 0.5 and 5 eV, but rises to 87 μm² per μm³ by 5 eV. The sphere's plasmon needs ε₁ near −3.5 and a small ε₂.", "From 3.83 eV to 4.93 eV, ε₁ is negative for one polarisation and positive for another, and that is the widest of several such stretches. But to count as hyperbolic it has to be larger in size than ε₂ in both, and no such range is 0.05 eV wide. Within that stretch it comes nearest at 4.36 eV, where ε is −2.7 + 7.8i across c and 2.6 + 6.7i along c.", "The remaining notes are on the crystal's structure and ground state.", "Learned potentials relaxed some other structures of this formula and put them higher, and DFT didn't calculate them, so one may still be lower.", "The ground state's bands, in r²SCAN, touch or overlap only slightly, and that functional can close a real gap."]}, "run_times": {"this_property": ["Our DFT code, r²SCAN single point with independent-particle optics (9 atoms, 360 k-points, 67 empty bands): 18 min on 4 vCPUs (AMD EPYC)."]}}